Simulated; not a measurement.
{"formula": "Ti3Ni3Pd", "space_group": "P6_3/m", "property": "Bader charges", "method": {"name": "r²SCAN, with Bader's analysis of the density", "program": "our DFT code", "known_error": "In our tests on over 100 crystals, our DFT code's and VASP's mean charges of an element differed by 0.01 e in the median, and by about 0.3 e at most, in perchlorates, where our DFT code's match a calculation with all the electrons."}, "notes": ["A Bader charge is not an oxidation state: in a salt it's usually smaller, and in an alloy it also counts how the atoms share the space.", "Our own script averages the atoms' charges, and gives any maximum of the density on a bond between two like atoms of a non-metal or metalloid to those atoms.", "Electrons between the atoms, as in an electride, count as an atom's unless the density has a maximum there."], "values": {"mean_charges_e": {"Ti": 1.32, "Ni": -0.74, "Pd": -1.73}, "mean_basin_volumes_Å3": {"Ti": 10.3, "Ni": 14.0, "Pd": 21.7}}, "structure": {"cell": {"a": 7.084, "c": 4.349}, "sites": [["Ti", "6h", 0.429, 0.0873, 0.25], ["Ni", "6h", 0.0395, 0.8179, 0.25], ["Pd", "2c", "1/3", "2/3", 0.25]], "relaxed_in": "r²SCAN", "starting_structure": "a calculated one from the Alexandria database"}, "ground_state": {"method": "r²SCAN", "program": "our DFT code", "energy_above_hull_meV_per_atom": 86, "magnetic_order": "none"}, "run_times": {"this_property": ["Our DFT code, r²SCAN single point with Bader charges (14 atoms, 588 k-points): 7 s on 16 vCPUs (AMD EPYC)."]}}